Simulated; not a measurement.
{"material": "amorphous Ge₄₂Sb₂₄Se₂₃Te₁₁", "nominal_atomic_percent": {"Ge": 42.0, "Sb": 24.0, "Se": 23.0, "Te": 11.0}, "how_its_cells_were_made": "A learned potential (a NEP) cooled 6 melts of about 100 atoms (starting temperature 1200 K) at 0.7 K/ps, under 0.3 GPa, and another, PET-MAD, annealed them. VASP, in r²SCAN+rVV10 without spin, then relaxed each glass's atoms and volume at 0 K. The melts were cooled under a load, which was chosen to bring six trial glasses near their measured densities. So fast a quench leaves more disorder than a real glass has, and the composition may really crystallise or unmix.", "cell": "Number 2 of 6. One cell's values scatter about the glass's.", "atoms_in_the_cell": {"Ge": 42, "Sb": 24, "Se": 23, "Te": 11}, "structure": {"method": "A learned potential's quench, last relaxed in r²SCAN+rVV10 by our DFT code.", "cubic_cell_side_angstrom": 14.161, "positions_angstrom": {"Ge": [[9.71, 14.01, 3.97], [5.73, 13.79, 9.12], [2.23, 2.9, 11.75], [13.04, 5.07, 4.07], [10.83, 10.68, 6.49], [13.74, 5.36, 6.42], [5.16, 8.91, 8.2], [9.19, 11.69, 4.86], [11.7, 7.22, 1.65], [4.84, 1.68, 2.85], [12.06, 8.92, 5.26], [10.52, 7.96, 3.68], [7.59, 4.0, 10.05], [13.5, 9.18, 12.74], [4.7, 11.72, 10.03], [1.38, 4.09, 7.67], [1.09, 6.03, 10.93], [12.85, 8.71, 8.9], [7.8, 1.17, 4.99], [3.49, 3.65, 6.38], [6.79, 2.97, 7.93], [7.9, 1.98, 1.07], [5.49, 7.82, 5.89], [9.43, 12.47, 0.3], [7.72, 9.35, 1.67], [0.74, 0.21, 13.78], [7.57, 6.85, 1.99], [1.61, 8.44, 13.46], [4.77, 1.46, 7.45], [2.63, 12.68, 1.55], [9.58, 10.11, 3.05], [2.61, 6.25, 12.88], [4.21, 7.97, 3.45], [9.47, 13.45, 10.69], [4.72, 9.54, 0.32], [13.64, 7.79, 6.77], [0.58, 1.52, 8.38], [10.47, 5.19, 9.79], [11.56, 9.09, 0.08], [2.93, 11.64, 11.88], [12.38, 12.27, 7.52], [13.29, 7.5, 10.99]], "Sb": [[0.06, 11.01, 9.03], [8.7, 6.21, 4.35], [10.39, 10.85, 10.83], [12.74, 1.82, 13.59], [5.17, 6.74, 12.26], [0.12, 2.76, 3.32], [6.72, 11.28, 5.73], [9.55, 8.67, 12.54], [0.04, 6.96, 2.5], [4.67, 6.56, 9.36], [14.02, 9.66, 3.62], [11.08, 0.3, 8.57], [13.17, 13.2, 5.11], [5.62, 5.26, 6.93], [11.44, 11.3, 1.59], [2.87, 3.97, 0.02], [10.21, 9.11, 8.57], [13.11, 11.61, 11.6], [5.82, 3.85, 12.06], [7.69, 10.62, 13.47], [10.5, 4.08, 3.66], [2.0, 6.57, 8.52], [10.79, 4.82, 0.86], [1.76, 14.08, 4.95]], "Se": [[3.59, 10.67, 8.14], [2.99, 9.2, 11.61], [5.52, 0.36, 5.39], [3.06, 12.03, 3.78], [5.62, 9.99, 2.71], [13.03, 0.54, 10.15], [10.3, 14.14, 12.94], [5.51, 1.83, 0.47], [8.75, 2.54, 6.71], [0.57, 12.12, 0.42], [9.72, 3.1, 10.68], [5.26, 6.3, 1.96], [0.16, 3.84, 11.0], [11.58, 6.0, 11.72], [2.27, 13.92, 7.5], [8.1, 13.63, 2.02], [7.71, 8.82, 6.04], [2.18, 0.88, 1.48], [7.09, 2.88, 3.35], [2.47, 9.31, 1.33], [4.0, 3.35, 10.19], [8.33, 6.24, 9.52], [8.4, 5.57, 0.13]], "Te": [[7.8, 12.85, 7.83], [3.16, 3.84, 3.8], [12.98, 1.67, 6.17], [7.07, 0.28, 11.29], [6.65, 9.92, 10.15], [1.51, 9.18, 5.83], [2.15, 0.33, 11.54], [11.25, 5.12, 7.27], [4.62, 12.27, 13.99], [12.0, 1.12, 2.03], [0.1, 4.04, 0.63]]}}, "density": {"method": "The volume that VASP's r²SCAN+rVV10 gave after the learned potential's quench.", "known_error": "It was about 4% under the measured density in 32 chalcogenide glasses and films.", "g_per_cm3": 5.38}, "thermal_conductivity": {"method": "Calculated by the harmonic theory of Allen and Feldman, in r²SCAN+rVV10 without spin, by our plane-wave PAW DFT code. That relaxed the cell's atoms again at its volume, to 0.003 eV/Å, and found its force constants by perturbation theory, at 300 eV and Γ. They were interpolated to 4×4×4 wavevectors. The long-ranged forces of the Born charges are left out in this cell, where the filled and empty levels at that k-point, which may be a defect's, lie within 0.5 eV, and the levels there are smeared by 0.05 eV. A mode's diffusivity sums its couplings to the others by the heat flux, and we gave that sum's delta function a Gaussian's standard deviation of 0.39 meV, which is four spacings of the lower half of the modes. The modes have Bose–Einstein statistics, and the structure is frozen at every temperature. Anharmonicity, the long free paths of sound waves, any electrons' heat and a film's interfaces are left out.", "known_error": "It usually reads low, and it failed its check on changes. For about 35 chalcogenide glasses and films at room temperature, it gave a median of about 0.75 of the measured value, and 0.6 to 1.15 for eight in ten. Most bulk selenides read about 0.7, as did Ge₂Sb₂Te₅, the best-measured film, while one laboratory's films and two Te-rich glasses mostly read high. It followed the changes among bulk Ge–Ga–Se glasses, but among like tellurides it did worse than assuming none. Other temperatures are unchecked, and many such glasses soften or crystallise below 600 K.", "at_300_k_w_per_m_k": 0.163, "along_x_y_and_z_at_300_k_w_per_m_k": [0.158, 0.168, 0.163], "by_temperature_w_per_m_k": {"100 K": 0.148, "150 K": 0.157, "200 K": 0.16, "250 K": 0.162, "300 K": 0.163, "400 K": 0.164, "500 K": 0.164, "600 K": 0.165}}, "run_times": ["r²SCAN+rVV10 relaxation, perturbation theory and Allen–Feldman sums in our DFT code (100 atoms): 961 s on 16 vCPUs (AMD EPYC)."]}